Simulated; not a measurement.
{"formula": "CsCdInTe3", "space_group": "C2/c", "property": "relaxed structure and ground state", "method": {"name": "RPBE", "program": "dft", "in_general": "The crystal is relaxed with density functional theory in a plane-wave PAW code, using RPBE, a GGA functional, with spin. DFT starts from a learned potential's guess (PET-MAD or PET-OMat) where that lies near the starting structure, and from the starting structure too where the guess goes far. A few collinear magnetic orders are tried wherever a moment survives, and the relaxation keeps the starting symmetry unless such an order lowers it. All this is at 0 K, for perfectly ordered crystals, without zero-point energy, spin–orbit coupling, a Hubbard U or long-range dispersion forces.", "caveats": ["Spin–orbit coupling, which is left out, may narrow this gap. In our tests on 257 tellurides, pooled over methods from PBE and r²SCAN to hybrids and G₀W₀, it took 0.2 eV off the gap in the median, and up to 0.6."]}, "values": {"volume_Å3_per_atom": 45.52, "density_g_per_cm3": 4.52, "formation_energy_eV_per_atom": -0.69, "band_gap_eV": 1.19, "least_direct_gap_eV": 1.19, "magnetic_order": "none"}, "structure": {"cell": {"a": 13.148, "b": 13.148, "c": 25.49, "beta": 97.41}, "sites": [["Cs", "8f", 0.0812, 0.3116, 0.0778], ["Cs", "8f", 0.1672, 0.0633, 0.422], ["Cd", "4e", 0, 0.4417, 0.25], ["Cd", "4e", 0, 0.9332, 0.25], ["Cd", "8f", 0.2457, 0.3125, 0.7499], ["In", "8f", 0.032, 0.3126, 0.8775], ["In", "8f", 0.2185, 0.0624, 0.6239], ["Te", "8f", 0.0767, 0.187, 0.5551], ["Te", "8f", 0.1016, 0.069, 0.1821], ["Te", "8f", 0.1144, 0.4445, 0.6801], ["Te", "8f", 0.1356, 0.3061, 0.318], ["Te", "8f", 0.1495, 0.1806, 0.8199], ["Te", "8f", 0.1743, 0.4379, 0.945]], "relaxed_in": "RPBE", "starting_structure": "a measured one from the Crystallography Open Database", "before_relaxation": {"space_group": "C2/c", "cell": {"a": 12.523, "b": 12.517, "c": 24.441, "beta": 97.38}, "sites": [["Cs", "8f", 0.0813, 0.3122, 0.0762], ["Cs", "8f", 0.1681, 0.0627, 0.4238], ["Cd", "4e", 0, 0.4395, 0.25], ["Cd", "4e", 0, 0.9357, 0.25], ["Cd", "8f", 0.2478, 0.3127, 0.75], ["In", "8f", 0.0321, 0.3124, 0.8782], ["In", "8f", 0.218, 0.0625, 0.6221], ["Te", "8f", 0.0756, 0.1875, 0.552], ["Te", "8f", 0.0979, 0.0718, 0.1795], ["Te", "8f", 0.1172, 0.4477, 0.6793], ["Te", "8f", 0.1331, 0.3033, 0.3205], ["Te", "8f", 0.1525, 0.1774, 0.8206], ["Te", "8f", 0.1746, 0.4374, 0.9479]]}}, "measured": ["Measured at an unlisted temperature: a = 12.523 Å, b = 12.517 Å, c = 24.441 Å and β = 97.38° (Li et al., Chemistry of Materials, 2013; COD 4001777). The relaxed volume is 15.0% larger. In the measured cell, the relaxed fractional coordinates put every atom within 0.09 Å of its measured place."], "notes_on_the_results": {"notes": ["Relaxed CsCdInTe₃: space group C2/c, 48 atoms in the primitive cell, 45.52 Å³ per atom, 4.52 g/cm³", "Neighbours: Cs1 and Cs2 have 8 Te (6 at 4.08 to 4.14 and 2 at 4.68 to 4.69 Å) and 2 Cs at 4.62 to 4.68 Å. Cd1, Cd2 and Cd3 have 4 Te at 2.89 to 2.93 Å [CdTe₄ tetrahedron, angles 105 to 118°]. In1 and In2 have 4 Te at 2.85 to 2.90 Å [InTe₄ tetrahedron, angles 106 to 119°]. Te1 and Te6 have 2 In at 2.89 to 2.90 Å (107° apart) and 4 Cs (2 at 4.08 to 4.10 and 2 at 4.68 to 4.69 Å). Te2, Te3, Te4 and Te5 have 1 In at 2.85 Å, 2 Cd at 2.89 to 2.93 Å and 2 Cs at 4.12 to 4.14 Å.", "Formation energy: −0.690 eV per atom, from bcc Cs (space group Im-3m), hcp Cd (space group P6_3/mmc), tetragonal In (space group I4/mmm) and trigonal Te (space group P3_121).", "Magnetism: no moments survive from a start with parallel spins.", "Band gap (RPBE): 1.19 eV, direct, at Γ. Spin–orbit coupling, which is left out, may narrow this gap. In our tests on 257 tellurides, pooled over methods from PBE and r²SCAN to hybrids and G₀W₀, it took 0.2 eV off the gap in the median, and up to 0.6."]}, "run_times": {"this_calculation": ["The learned potential PET-MAD, first guess at the structure, which DFT may not use (48 atoms): 14 s on 4 vCPUs (AMD EPYC).", "RPBE single point (48 atoms, 9 k-points, spin-polarised): 47 s on 16 vCPUs (Intel Xeon).", "RPBE relaxation, 2 runs (48 atoms): 29 s (18 k-points, 2 steps) and 99 s (9 k-points, 9 steps) on 16 vCPUs.", "RPBE single point with band energies, 2 runs (48 atoms, 9 k-points): 52 s (bands at 22 k-points) and 67 s (bands at 11 k-points) on 16 vCPUs (Intel Xeon).", "Together these used 79 vCPU-minutes."]}}